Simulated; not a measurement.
{"series": "H replaced by F (2 for each (1×1) cell), on H-ended (110) faces of the class: group IV", "what_changes": "the material, and with it the slab's cell and thickness", "about": "These values are gathered from the members' own records, and the series may have further members that aren't given here. A pair of members is compared in the methods that have both. The methods disagree on it if two put it in opposite orders, each by more than any stated margin, and it's otherwise too close to tell if one is within that margin. Signs are counted likewise. A percentage is null where the mean size is within the margin. Agreement between methods doesn't show that they're right.", "quantities": [{"quantity": "the mean energy of H(surface) + HF(g) → F(surface) + H₂(g), in eV", "methods_and_checks": ["r²SCAN+rVV10, on the lowest structures that a search on learned potentials and DFT's relaxations found. A mean or a change counts from the starting surface. RPBE, rev-vdW-DF2 and HSE06 are single points on the r²SCAN+rVV10 structures and lattice, and of those only rev-vdW-DF2 has dispersion. The cell keeps the untreated lattice, so a modified layer can be strained. Energies have no zero-point, thermal or spin–orbit terms, and none is a barrier. Against measurements, r²SCAN+rVV10 overbound atoms on metals by a mean 12% of their bonds (28% for halogens), where RPBE erred by 5%, and its shifts of levels were off by 38%. Both missed our marks. No binding energy was checked on a semiconductor."], "members": [{"member": "Ge(110), with one H on each top Ge atom, at 8.8 per nm²", "note": "The added atoms lie on the surface, and break none of its back bonds.", "r²SCAN+rVV10": -0.27, "RPBE": -0.16, "rev-vdW-DF2": -0.27, "HSE06": -0.05}, {"member": "Si(110), with one H on each top Si atom, at 9.6 per nm²", "note": "The added atoms lie on the surface, and break none of its back bonds.", "r²SCAN+rVV10": -0.96, "RPBE": -0.76, "rev-vdW-DF2": -0.91, "HSE06": -0.74}], "agreement": {"margin": 0.03, "all methods": {"on_each_member's_sign": {"agree": 2, "disagree": 0}, "on_each_pair's_order": {"agree": 1, "disagree": 0}}, "RPBE against r²SCAN+rVV10": {"on_each_member's_sign": {"agree": 2, "disagree": 0}, "on_each_pair's_order": {"agree": 1, "disagree": 0}, "mean_difference": 0.155, "mean_absolute_difference_as_percent_of_the_mean_size": 25.2, "mean_absolute_difference_in_changes_between_members_as_percent_of_their_mean_size": 13.0}, "rev-vdW-DF2 against r²SCAN+rVV10": {"on_each_member's_sign": {"agree": 2, "disagree": 0}, "on_each_pair's_order": {"agree": 1, "disagree": 0}, "mean_difference": 0.025, "mean_absolute_difference_as_percent_of_the_mean_size": 4.1, "mean_absolute_difference_in_changes_between_members_as_percent_of_their_mean_size": 7.2}, "HSE06 against r²SCAN+rVV10": {"on_each_member's_sign": {"agree": 2, "disagree": 0}, "on_each_pair's_order": {"agree": 1, "disagree": 0}, "mean_difference": 0.22, "mean_absolute_difference_as_percent_of_the_mean_size": 35.8, "mean_absolute_difference_in_changes_between_members_as_percent_of_their_mean_size": 0.0}}}, {"quantity": "the rise of the vacuum level over the slab's inside, in eV", "methods_and_checks": ["r²SCAN+rVV10, on the lowest structures that a search on learned potentials and DFT's relaxations found. A mean or a change counts from the starting surface. RPBE, rev-vdW-DF2 and HSE06 are single points on the r²SCAN+rVV10 structures and lattice, and of those only rev-vdW-DF2 has dispersion. The cell keeps the untreated lattice, so a modified layer can be strained. Energies have no zero-point, thermal or spin–orbit terms, and none is a barrier. Against measurements, r²SCAN+rVV10 overbound atoms on metals by a mean 12% of their bonds (28% for halogens), where RPBE erred by 5%, and its shifts of levels were off by 38%. Both missed our marks. No binding energy was checked on a semiconductor."], "members": [{"member": "Ge(110), with one H on each top Ge atom, at 8.8 per nm²", "r²SCAN+rVV10": 2.59, "RPBE": 2.41, "rev-vdW-DF2": 2.49, "HSE06": 2.71}, {"member": "Si(110), with one H on each top Si atom, at 9.6 per nm²", "r²SCAN+rVV10": 1.73, "RPBE": 1.62, "rev-vdW-DF2": 1.68, "HSE06": 1.85}], "agreement": {"margin": 0.03, "all methods": {"on_each_member's_sign": {"agree": 2, "disagree": 0}, "on_each_pair's_order": {"agree": 1, "disagree": 0}}, "RPBE against r²SCAN+rVV10": {"on_each_member's_sign": {"agree": 2, "disagree": 0}, "on_each_pair's_order": {"agree": 1, "disagree": 0}, "mean_difference": -0.145, "mean_absolute_difference_as_percent_of_the_mean_size": 6.7, "mean_absolute_difference_in_changes_between_members_as_percent_of_their_mean_size": 8.1}, "rev-vdW-DF2 against r²SCAN+rVV10": {"on_each_member's_sign": {"agree": 2, "disagree": 0}, "on_each_pair's_order": {"agree": 1, "disagree": 0}, "mean_difference": -0.075, "mean_absolute_difference_as_percent_of_the_mean_size": 3.5, "mean_absolute_difference_in_changes_between_members_as_percent_of_their_mean_size": 5.8}, "HSE06 against r²SCAN+rVV10": {"on_each_member's_sign": {"agree": 2, "disagree": 0}, "on_each_pair's_order": {"agree": 1, "disagree": 0}, "mean_difference": 0.12, "mean_absolute_difference_as_percent_of_the_mean_size": 5.6, "mean_absolute_difference_in_changes_between_members_as_percent_of_their_mean_size": 0.0}}}]}